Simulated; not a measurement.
{"formula": "CsBr", "space_group": "Pm-3m", "property": "an insulator's gap by self-consistent GW, with excitons in the screening", "method": {"name": "QSGW with the vertex, starting from the crystal as relaxed in r²SCAN+rVV10", "program": "VASP 6.6.1; our DFT code", "as_run": ["QSGW with the vertex, by VASP on top of our DFT code's G₀W₀, on the structure that r²SCAN+rVV10 relaxed in our DFT code, without spin–orbit coupling or phonons. Starting from HSE06, the levels and orbitals are iterated in both G and the screening, first plainly and then with the attraction between electrons and holes in the screening."], "by_quantity": ["band gap, least direct gap: QSGW with the vertex"], "in_general": "Quasiparticle self-consistent GW, with a vertex that adds the attraction between electrons and holes to its screening, and so removes most of plain QSGW's excess. A like method missed measured gaps by 0.3 eV on average over 101 crystals (Großmann and colleagues, 2025). Spin–orbit coupling and phonons, which both narrow gaps, are left out. Our DFT code calculates the first step and VASP the further cycles. Our own scripts extrapolate the first step in plane waves and k-points, add the cycles' change, corrected for their coarse mesh, and interpolate onto denser bands.", "caveats": ["The vertex's step is from 16 k-points, with 8 filled bands and 78 empty ones. The numerical error is about ±0.17 eV, its largest part from the vertex's bands and cycles."]}, "notes": ["QSGW with the vertex, by VASP on top of our DFT code's G₀W₀, on the structure that r²SCAN+rVV10 relaxed in our DFT code, without spin–orbit coupling or phonons. Starting from HSE06, the levels and orbitals are iterated in both G and the screening, first plainly and then with the attraction between electrons and holes in the screening.", "The attraction between electrons and holes makes the electrons screen more strongly, and that is what narrows the gap."], "caution": "Some of these results are doubtful; see the notes after them.", "structure": {"cell": {"a": 4.261}, "sites": [["Cs", "1a", 0, 0, 0], ["Br", "1b", 0.5, 0.5, 0.5]], "relaxed_in": "r²SCAN+rVV10", "starting_structure": "a measured one from the Crystallography Open Database"}, "values": {"band_gap_by_QSGW_with_the_vertex_in_eV": 7.57, "least_direct_gap_by_QSGW_with_the_vertex_in_eV": 7.57}, "notes_on_the_results": {"notes": ["Band gap by QSGW with the vertex: 7.57 eV, direct, at Γ. Other k-points, in another valley or along a flat band, lie so near an edge in energy that whether the gap is direct is too close to tell.", "Between the two edge states HSE06 gives a gap of 5.78 eV, one step of GW from it gives 7.57, QSGW gives 8.34 and QSGW with the vertex gives 7.57."], "on_the_method": {"uncertainty_of_the_calculation": {"band gap": "0.17 eV"}}}, "run_times": {"this_calculation": ["Our DFT code, G₀W₀@HSE06 quasiparticle energies with their ground state, 2 runs (2 atoms, 184 bands, 100 eV screening cutoff): 24 s (32 k-points) and 74 s (128 k-points) on 4 vCPUs (Intel Xeon).", "Our DFT code, G₀W₀@r²SCAN quasiparticle energies with their ground state, 4 runs (2 atoms, 2×2×2 k-mesh): from 4 s (184 bands, 100 eV screening cutoff) to 4.1 min (1,418 bands, 400 eV screening cutoff) on 4 vCPUs (AMD EPYC), summing to 4.9 min.", "Our DFT code, r²SCAN+rVV10 single point with band energies (2 atoms, 108 k-points, bands at 10 k-points): 1 s on 4 vCPUs (AMD EPYC)."]}}